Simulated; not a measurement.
{"formula": "Ag4ZnPd3O8", "space_group": "C2/m", "property": "electric field gradients and quadrupole couplings", "method": {"name": "r²SCAN", "program": "dft", "known_error": "In our tests on 74 crystals, none a known magnet or with a U, 83 quadrupole couplings lay typically 10% from the measured ones, but small ones can be far off, and in four salts with nearly degenerate d orbitals Fe's Mössbauer splittings were mostly 1.6 to 3 times too large."}, "notes": ["The gradients are for atoms at rest. Vzz is the tensor's principal value of largest size. A coupling is the size of eQVzz/h, for the isotope's tabulated quadrupole moment Q (Stone, IAEA, INDC(NDS)-0833, 2021). A site's number counts its element's sites in the structure's order.", "The gradients are those of the magnetic state, whose order, uneven filling of the orbitals or slight distortion can give a site a gradient or an asymmetry that the structure's symmetry forbids. Where it makes a site's atoms differ, the largest is given. An NQR line leaves out the hyperfine field of that order, which would split it.", "The remaining notes are on the crystal's structure and ground state.", "Without a U, r²SCAN can turn an insulating oxide or halide with moments into a metal.", "r²SCAN can give a metal moments that are too large, or that the real one lacks, and can choose the wrong order."], "caution": "Some of these results are doubtful; see the notes after them.", "values": {"sites": {"Ag1": {"Vzz_1e21_V_per_m2": -17.0, "asymmetry": 0.12}, "Ag2": {"Vzz_1e21_V_per_m2": -17.5, "asymmetry": 0.12}, "Ag3": {"Vzz_1e21_V_per_m2": -16.4, "asymmetry": 0.11}, "Zn": {"Vzz_1e21_V_per_m2": 3.48, "asymmetry": 0.02, "Vzz_axis": "at 65° to its shortest bond (to O)", "isotope": "67Zn", "quadrupole_coupling_size_MHz": 10.3, "highest_NQR_line_MHz": 3.08}, "Pd1": {"Vzz_1e21_V_per_m2": null}, "Pd2": {"Vzz_1e21_V_per_m2": null}, "O1": {"Vzz_1e21_V_per_m2": -8.95, "asymmetry": 0.0, "isotope": "17O", "quadrupole_coupling_size_MHz": 5.54, "highest_NQR_line_MHz": 1.66}, "O2": {"Vzz_1e21_V_per_m2": -7.09, "asymmetry": 0.0, "isotope": "17O", "quadrupole_coupling_size_MHz": 4.39, "highest_NQR_line_MHz": 1.32}, "O3": {"Vzz_1e21_V_per_m2": -8.32, "asymmetry": 0.3, "isotope": "17O", "quadrupole_coupling_size_MHz": 5.15, "highest_NQR_line_MHz": 1.52}}}, "structure": {"cell": {"a": 10.869, "b": 6.168, "c": 7.176, "beta": 119.62}, "sites": [["Ag", "2a", 0, 0, 0], ["Ag", "2b", 0, 0.5, 0], ["Ag", "4e", 0.25, 0.25, 0], ["Zn", "2c", 0, 0, 0.5], ["Pd", "2d", 0, 0.5, 0.5], ["Pd", "4f", 0.25, 0.25, 0.5], ["O", "4i", 0.1158, 0, 0.334], ["O", "4i", 0.375, 0, 0.6736], ["O", "8j", 0.14, 0.2572, 0.6613]], "relaxed_in": "r²SCAN", "starting_structure": "a guess, made by putting other elements into another crystal's structure, and relaxing or resizing it with learned potentials"}, "ground_state": {"method": "r²SCAN", "program": "dft", "energy_above_hull_meV_per_atom": 11, "magnetic_order": "ferromagnetic", "kind_of_order_is_decided_in_this_method": false}, "notes_on_the_results": {"notes": ["In 10²¹ V/m², Vzz comes out as −4.86 (asymmetry 0.09) at Pd1 and +1.56 (asymmetry 0.38) at Pd2. That isn't given as a value, since it's what is left of large parts that cancel, on which our codes have disagreed.", "At Ag1, Ag2, Ag3, O1, O2 and O3, a coarser mesh of k-points may change the gradient by up to a quarter, or by 0.04 × 10²¹ V/m² where it is small.", "The remaining notes are on the crystal's structure and ground state.", "The crystal's relaxation began in space group R-3m with 16 atoms in the primitive cell, and didn't keep that symmetry.", "The magnetic order is undecided, since the orders that were compared may have ended in different structures or states."]}, "run_times": {"this_property": ["r²SCAN single point with electric field gradients, 2 runs (16 atoms, spin-polarised): 61 s (448 k-points) and 1.9 min (972 k-points) on 16 vCPUs (AMD EPYC)."]}}